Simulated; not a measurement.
{"formula": "Mn2SnF8", "space_group": "C2/m", "property": "dielectric response", "method": {"name": "r²SCAN+U (U = 1.7 eV on Mn) finite displacements for the vibrations and the Born charges, by forces and Berry phases, and HSE06 perturbation theory for the electronic permittivity, at 0 K, in its magnetic order and averaged over that order's domains", "program": "dft", "known_error": "In our tests of this method on magnetic insulators in which HSE06 gave a value, most of them with a U, the electronic permittivity was typically 5% from the measured one (12 crystals, whose mean errors reached 10%), and the static one typically 7% (15, many measured at room temperature, whose mean errors reached 21%)."}, "notes": ["Perturbation theory here doesn't take r²SCAN with spin, so the electronic permittivity is HSE06's, on the same structure.", "The indices and the reflectance, at normal incidence, hold well below the gap and above the vibrations, and the polarisability is by Clausius and Mossotti's relation. A single permittivity is a mean over directions, and the single index and the reflectance follow from the mean electronic permittivity. The principal indices are listed lowest first, and the birefringence is their spread.", "Tensors have x along a and y in the plane of a and b, and a Born tensor is that of the atom at its site's listed position, with a row for each direction of the field. An element's sites are numbered in the structure's order.", "The listed frequencies are harmonic, at Γ and transverse, with each degenerate set given once. Stability away from Γ wasn't calculated.", "The values leave out spin–orbit coupling.", "The remaining notes are on the crystal's structure and ground state.", "In our tests on five chlorides and bromides, the gap in r²SCAN with a U was up to 1.5 eV too narrow. We have tested no fluoride, whose gap may be several eV too narrow.", "r²SCAN+U can choose the wrong magnetic order, or give one to a crystal that really has none."], "structure": {"cell": {"a": 9.193, "b": 7.054, "c": 4.43, "beta": 104.09}, "sites": [["Mn", "4i", 0.3584, 0, 0.6703], ["Sn", "2a", 0, 0, 0], ["F", "4i", 0.1388, 0, 0.7296], ["F", "4i", 0.4075, 0, 0.2171], ["F", "8j", 0.1289, 0.1998, 0.2443]], "relaxed_in": "r²SCAN+U (U = 1.7 eV on Mn)", "starting_structure": "a calculated one from the Alexandria database"}, "values": {"static_permittivity": 10.3, "electronic_permittivity": 2.33, "ionic_permittivity": 7.99, "refractive_index": 1.53, "principal_refractive_indices": [1.511, 1.528, 1.537], "birefringence": 0.026, "reflectance_below_the_gap": 0.043, "electronic_polarisability_Å3_per_formula_unit": 10.2, "static_permittivity_tensor": [[6.89, 0, 1.34], [0, 7.96, 0], [1.34, 0, 16.1]], "electronic_permittivity_tensor": [[2.36, 0, -0.02], [0, 2.33, 0], [-0.02, 0, 2.29]], "born_charges_e": [{"site": "Mn", "mean": 2.45, "tensor": [[2.56, 0, -0.05], [0, 2.4, 0], [-0.16, 0, 2.38]]}, {"site": "Sn", "mean": 3.89, "tensor": [[3.9, 0, -0.1], [0, 3.92, 0], [0.12, 0, 3.85]]}, {"site": "F1", "mean": -1.05, "tensor": [[-1.54, 0, 0.33], [0, -0.66, 0], [0.34, 0, -0.96]]}, {"site": "F2", "mean": -1.15, "tensor": [[-1.26, 0, 0.13], [0, -0.73, 0], [0.19, 0, -1.48]]}, {"site": "F3", "mean": -1.09, "tensor": [[-0.86, -0.19, -0.18], [-0.19, -1.48, -0.29], [-0.22, -0.23, -0.93]]}], "infrared_active_frequencies_cm-1": [76, 122, 139, 167, 196, 209, 230, 250, 260, 261, 269, 378, 522, 529, 601], "permittivity_that_each_adds": [2.84, 0.11, 1.19, 1.33, 0.98, 0.11, 0.17, 0.36, 0.05, 0.22, 0.07, 0.13, 0.21, 0.12, 0.12], "other_optical_frequencies_cm-1": [89, 110, 113, 135, 173, 214, 226, 256, 267, 292, 325, 368, 471, 482, 599], "highest_polar_longitudinal_frequency_cm-1": 660}, "ground_state": {"method": "r²SCAN+U", "program": "dft", "energy_above_hull_meV_per_atom": 44, "magnetic_order": "antiferromagnetic"}, "notes_on_the_results": {"notes": ["Of the 7.99 that the ions add to the mean permittivity, 2.84 comes from the vibration at 76 cm⁻¹ (kinetic energy 56% Mn, 29% F and 14% Sn), 1.33 from that at 167 cm⁻¹ (74% F and 17% Mn) and 1.19 from that at 139 cm⁻¹ (61% F, 26% Mn and 13% Sn). The polar vibrations' mean frequency, weighted by what each adds and taken over inverse squares, is 110 cm⁻¹.", "The lowest optical vibration's kinetic energy is 56% Mn, 29% F and 14% Sn, and the highest one's 85% F and 15% Sn.", "The structure's symmetry forbids piezoelectricity.", "For comparison, the crystal was relaxed again and calculated wholly in PBEsol, with a U of 3.9 eV on Mn. Its volume there is 7.4% larger. Its gap on the k-mesh is then 2.71 eV. That gives a mean electronic permittivity of 2.47 and a static one of 7.97, with the lowest vibration at 66 cm⁻¹. That relaxation, and any run in PBEsol with phonons or Berry phases, count in this record's times, but not in its values."]}, "run_times": {"this_property": ["r²SCAN+U finite-difference Γ-point phonons with their ground state (22 atoms, 60 k-points, spin-polarised): 18 min on 16 vCPUs (Intel Xeon).", "r²SCAN+U single point with Berry-phase polarisation, 34 runs (22 atoms, 100 k-points, spin-polarised): 25 to 80 s each on 16 vCPUs, summing to 31 min.", "HSE06 single point (22 atoms, 18 k-points, spin-polarised): 24 s on 16 vCPUs (Intel Xeon).", "HSE06 DFPT permittivity and Born charges with their ground state (22 atoms, 18 k-points, further k-points of its own for the field's response, spin-polarised): 8.2 min on 32 vCPUs (Intel Xeon).", "PBEsol+U single point (22 atoms, 40 k-points, spin-polarised): 20 s on 4 vCPUs (Intel Xeon).", "PBEsol+U single point (22 atoms, 150 k-points, spin-polarised): 16 s on 16 vCPUs (AMD EPYC).", "PBEsol+U relaxation, 2 runs (22 atoms, spin-polarised): 10 s (36 k-points, 2 steps) and 20 s (40 k-points, 11 steps) on 16 vCPUs (AMD EPYC).", "PBEsol+U single point with band energies, 2 runs (22 atoms, 150 k-points, spin-polarised): 35 s (bands at 144 k-points) and 41 s (bands at 29 k-points) on 16 vCPUs (AMD EPYC).", "PBEsol+U DFPT Γ-point phonons, permittivity and Born charges with their ground state (22 atoms, 60 k-points, further k-points of its own for the field's response, spin-polarised): 3.4 min on 16 vCPUs (Intel Xeon).", "Together these used 19 vCPU-hours."]}}